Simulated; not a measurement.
{"formula": "YbAlPO", "space_group": "Pmc2_1", "property": "a calculation that gave no result", "of": {"calculation": "an absorption spectrum with spin–orbit coupling", "settings": {"gap": "HSE06", "wavelength": 589, "thickness": 500}}, "method": {"name": "an absorption spectrum with spin–orbit coupling, for the crystal as relaxed in r²SCAN", "program": "dft"}, "notes": ["The remaining notes are on the crystal's structure and ground state.", "r²SCAN binds trivalent Yb too weakly, by about 0.6 eV for each Yb atom beyond its usual error, and divalent YbCl₂ by 0.4, in our tests against measurement. It also puts Yb's filled 4f levels too high, which narrows the gap of a compound of divalent Yb or closes it.", "The ground state's two gaps alone don't show whether spin–orbit coupling has inverted the bands.", "With spin–orbit coupling a gap in r²SCAN is usually too narrow, unless the bands are inverted, so it needn't be nearer the real one than the gap without."], "caution": "The crystal's structure or ground state is in some doubt; see the notes after the results.", "structure": {"cell": {"a": 4.009, "b": 6.641, "c": 5.594}, "sites": [["Yb", "2a", 0, 0.2114, 0], ["Al", "2b", 0.5, 0.3789, 0.4015], ["P", "2a", 0, 0.2153, 0.5032], ["O", "2b", 0.5, 0.3872, 0.0697]], "relaxed_in": "r²SCAN", "starting_structure": "a calculated one from the Open Quantum Materials Database"}, "ground_state": {"method": "r²SCAN", "program": "dft", "energy_above_hull_meV_per_atom": 125, "magnetic_order": "none"}, "notes_on_the_results": {"notes": ["With spin–orbit coupling r²SCAN's bands have no gap, against 0.18 eV without it, and a metal's spectrum with the coupling hasn't been set up here.", "The remaining notes are on the crystal's structure and ground state.", "In r²SCAN, a gap as narrow as this crystal's is often half the real one, or less."]}, "run_times": {"this_calculation": ["r²SCAN single point (8 atoms, 60 k-points): 10 s on 4 vCPUs (Intel Xeon).", "r²SCAN+SOC single point with band energies (8 atoms, 90 k-points, with a search for the band edges over many further k-points): 10 s on 16 vCPUs (AMD EPYC).", "Together these used 3.3 vCPU-minutes."]}}